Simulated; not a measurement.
{"step": "CH3NCH2* → CH3NCH* + H*", "face": "MnP-type RhSi(011)", "about": "Part of a network of reactions for the thermal atomic layer deposition of RhSi on itself. The slab was cut from the crystal at rev-vdW-DF2's lattice (a = 5.570, b = 3.107, c = 6.393 Å), and is 7.0 Å thick, with its lowest 50% of atoms held and Si outermost. In rev-vdW-DF2 it had the lowest surface energy of 38 endings of 9 low-index faces that aren't polar, each in its smallest cell, at chemical potentials midway between those of the film's equilibria with its two neighbouring solids. In rev-vdW-DF2's tests of this slab with Cl, CO and an adatom, a finer k-mesh than the energies' moved an energy of adsorption by up to 0.02 eV (1.2%), and more held layers by 0.05 eV (3.8%), where the percentages are of those energies' mean size. The film is taken to be this form of the crystal, though it may grow in another, or be amorphous.", "method": "Plane-wave PAW DFT in our DFT code. rev-vdW-DF2 made the structures and vibrations, from starts that learned potentials proposed, and r²SCAN+rVV10, optB88-vdW and RPBE are single points on those structures. optB88-vdW is close kin to rev-vdW-DF2, so their agreement shows little, and RPBE has no dispersion, so it binds large fragments too weakly. A star marks what is adsorbed. Each fragment is alone in its cell on a clean face, where a film that grows is crowded and rough. Energies are electronic, with no zero-point energy unless they say so. The slab is Rh48Si48, with its lowest 48 atoms held, in a cell of 1.58 nm² by 25 Å, with a dipole correction. Its k-mesh is 2×2 shifted for structures and 2×2 shifted for energies, which are extrapolated from a Gaussian smearing of 0.2 eV. Each energy had a search for lower electronic states. rev-vdW-DF2's also tested for a magnet, and the other methods have spin only where it found one. Wavenumbers are with the slab held still, so by the reduced mass the stretch of a bond to one of its atoms is too low, by up to about half where that atom is much the lighter. Reactants and products are each at their lowest found, and apart, from runs that aren't among those timed here. Free molecules and solids were relaxed in rev-vdW-DF2 too, in cells and meshes of their own, and each method has one cutoff for them and the slab. Atoms count as bonded within 1.22 times the sum of their covalent radii plus 0.1 Å, and hollows of different stacking aren't told apart.", "search": "The learned potential PET-MAD began 18 scans and 40 guesses with the bonds half made, and refined the lowest, which it also tried at 24 other places. Another learned potential climbed from 32 copies of the lowest tops. DFT tried 3 of the lowest paths, and a lower one may exist. Moves between sites and conformers are taken to be faster than the step. One calculator jumped between all these structures, which is the likely cause of any warning on its trajectory's energy.", "known_errors": ["Against 15 barriers of small molecules on Ru, Rh, Ir and NiAl, derived from measurements (three are those of functionals that match molecular beams, one of them RPBE), the mean absolute error was 0.41 eV (46% of the mean size) in rev-vdW-DF2, 0.50 (55%) in r²SCAN+rVV10, 0.35 (39%) in optB88-vdW and 0.16 (18%) in RPBE. On average rev-vdW-DF2 put the 7 from the gas 0.56 eV (77%) too low, the 5 splittings on the surface 0.29 eV (31%) too low and the 3 recombinations 0.28 eV (22%) too high. In rev-vdW-DF2, 29 differences between them of over 0.2 eV (0.87 on average) were 58% off, and 86% had the right sign. So rev-vdW-DF2 missed our pass mark (0.2 eV and 25%, with differences under 50% off and 85% right in sign). RPBE met it. Trends between faces are barely tested. No measured case had a halogen, a precursor or a large ligand, or was on Mo or a silicide.", "A random 162 steps were searched again on PET-MAD alone, about three times as hard and from another seed. In rev-vdW-DF2 its top was over 0.1 eV lower (about 14% of a typical barrier) in 24, and that much higher in 11. Only 10 of the lower ones were converged saddles that lead to the products, and those were at most 0.5 eV lower.", "As a test of the program alone, VASP made r²SCAN+rVV10 single points on the same structures for 1099 steps of smaller fragments without spin. Its barriers differed from our DFT code's by a mean 0.004 eV (0.6% of their mean size), and by at most 0.03."], "outcome": "The top is a saddle that was converged on DFT's forces, with a negative curvature along its mode. DFT relaxations from its two sides gave the structures before and after it. Those could stop at 0.05 eV/Å, so either may be a shelf and no true minimum.", "top_above_the_reactants_eV": {"rev-vdW-DF2": 0.61, "r²SCAN+rVV10": 0.6, "optB88-vdW": 0.7, "RPBE": 0.75, "range": "0.15 eV, 23% of their mean size (0.10 eV without RPBE)"}, "top_above_the_free_molecule_eV": {"rev-vdW-DF2": -0.87, "r²SCAN+rVV10": -1.05, "optB88-vdW": -0.8, "RPBE": -0.01, "range": "1.04 eV, 152% of their mean size (0.25 eV without RPBE)", "signs": "too near zero to tell"}, "reaction_energy_eV": {"rev-vdW-DF2": -0.04, "r²SCAN+rVV10": -0.07, "optB88-vdW": -0.02, "RPBE": 0.06, "range": "0.13 eV, of values near zero (0.05 eV without RPBE)", "signs": "differ, but only by RPBE's"}, "rates": {"about": "By transition-state theory, at kT/h over the highest in free energy of the top and the two sides, with no tunnelling, diffusion or count of equivalent paths. Where two fragments meet, a constant is per site, and is to be multiplied by both coverages. The adsorbate's atoms vibrate harmonically on a rigid slab, with imaginary modes and those under 50 cm⁻¹ raised to that, which understates the entropy of what is loosely bound.", "°C": [200, 300, 400], "forward": {"rev-vdW-DF2_zero_point_change_to_the_top_eV": -0.15, "rev-vdW-DF2_prefactor_over_the_top_at_300_°C_per_s": "1.1e+12", "log10_rate_constant_per_s": {"rev-vdW-DF2": [7.1, 8.0, 8.6], "r²SCAN+rVV10": [7.2, 8.1, 8.7], "optB88-vdW": [6.2, 7.2, 7.9], "RPBE": [5.7, 6.8, 7.6], "range": [1.5, 1.3, 1.1], "range_without_RPBE": [1.0, 0.9, 0.8]}}, "backward": {"rev-vdW-DF2_zero_point_change_to_the_top_eV": -0.04, "rev-vdW-DF2_prefactor_over_the_top_at_300_°C_per_s": "6.3e+12", "log10_rate_constant_per_s": {"rev-vdW-DF2": [6.3, 7.4, 8.2], "r²SCAN+rVV10": [6.0, 7.2, 8.1], "optB88-vdW": [5.5, 6.8, 7.7], "RPBE": [5.9, 7.1, 8.0], "range": [0.8, 0.6, 0.5], "range_without_RPBE": [0.8, 0.6, 0.5]}}, "from_the_gas": {"about": "Of an ideal gas that is trapped at every collision, and then either leaves or takes this step, on 15 sites a nm².", "collisions_per_site_and_s_at_10_Pa": [12000.0, 11000.0, 10000.0], "log10_chance_per_collision": {"rev-vdW-DF2": [0.0, 0.0, 0.0], "r²SCAN+rVV10": [0.0, 0.0, 0.0], "optB88-vdW": [0.0, 0.0, 0.0], "RPBE": [-4.0, -4.0, -4.0], "range": [4.0, 4.0, 4.0], "range_without_RPBE": [0.0, 0.0, 0.0]}}}, "in_rev-vdW-DF2": {"apart": {"CH3NCH2*": "N to 1 Si", "CH3NCH*": "C to 1 Rh; N to 1 Si", "H*": "H to 1 Si"}, "along_the_path": {"before": {"eV_against_the_top_on_the_structures_mesh": -0.64, "parting_C1–H2_Å": 1.1, "bonded": "C to 1 Rh; N to 1 Si"}, "top": {"eV_against_the_top_on_the_structures_mesh": 0.0, "parting_C1–H2_Å": 1.49, "bonded": "C to 1 Rh; H to 1 Si; N to 1 Si"}, "after": {"eV_against_the_top_on_the_structures_mesh": -0.78, "parting_C1–H2_Å": 3.03, "bonded": "C to 1 Rh; H to 1 Si; N to 1 Si"}}, "at_the_top": {"bonds_to_the_slab_Å": {"C1–Rh(s)": [2.1], "H2–Si(s)": [1.67], "N4–Si(s)": [1.79]}, "own_bonds_Å": {"C1–H3": 1.1, "C1–N4": 1.36, "N4–C5": 1.45, "C5–H6": 1.1, "C5–H7": 1.1, "C5–H8": 1.1}, "bader_charge_e": -0.99, "bader_charges_e": {"C1": 0.32, "H2": -0.36, "H3": 0.06, "N4": -1.42, "C5": 0.34, "H6": 0.02, "H7": 0.03, "H8": 0.02}, "work_function_eV": {"clean": 4.84, "with_it": 4.41}, "d_band_centre_of_the_bonded_atoms_when_clean_eV": -2.06, "largest_move_of_a_slab_atom_Å": 0.18, "wavenumbers_cm-1": "935i 71 111 161 221 292 377 444 621 869 975 1028 1085 1116 1216 1300 1404 1429 1442 1495 2916 2979 2980 3025", "structure_Å": "C1 0.00 0.00 1.29; H2 1.44 0.25 1.62; H3 -0.33 0.84 1.92; N4 -0.30 -1.26 1.70; C5 -0.37 -1.66 3.09; H6 -1.00 -0.95 3.66; H7 -0.81 -2.66 3.16; H8 0.64 -1.68 3.55; Rh(s) 0.00 0.10 -0.80; Si(s) 2.23 0.40 0.15; Si(s) -0.23 -2.18 0.16"}}, "notes": ["No barrier was sought between the gas and its adsorbed state."], "run_times": ["a search for a fragment's poses with the learned potential PET-MAD (104 atoms): 301 s on 16 vCPUs (AMD EPYC).", "a search for a step's saddles with the learned potential PET-MAD (104 atoms): 987 s on 16 vCPUs (AMD EPYC).", "rev-vdW-DF2 search for a saddle and its ends in our DFT code, with the learned potential PET-MAD choosing the steps (104 atoms): 1,417 s on 16 vCPUs (Intel Xeon).", "rev-vdW-DF2 relaxation of a slab in our DFT code (96 atoms): 34 s on 16 vCPUs (AMD EPYC).", "rev-vdW-DF2 single point on a slab in our DFT code, with a search for lower electronic states, 3 runs (96 to 104 atoms): 30 to 251 s each on 16 vCPUs (AMD EPYC).", "r²SCAN+rVV10 single point on a slab in our DFT code, with a search for lower electronic states, 2 runs (96 to 104 atoms): 138 to 202 s each on 16 vCPUs (AMD EPYC).", "optB88-vdW single point on a slab in our DFT code, with a search for lower electronic states, 2 runs (96 to 104 atoms): 26 to 142 s each on 16 vCPUs (AMD EPYC, Intel Xeon).", "RPBE single point on a slab in our DFT code, with a search for lower electronic states, 2 runs (96 to 104 atoms): 19 to 30 s each on 16 vCPUs (AMD EPYC).", "searches for saddles and their ends with a learned potential, and not DFT (104 atoms): 9 s on one shared H100.", "rev-vdW-DF2 force constants of an adsorbate by finite differences in our DFT code, 2 runs (104 atoms): 488 to 1,045 s each on 16 vCPUs (AMD EPYC)."]}